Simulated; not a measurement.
{"formula": "TlSeO4", "space_group": "R32", "property": "relaxed structure and formation energy", "method": {"name": "r²SCAN", "program": "our DFT code", "known_error": "On oxides and halides in our tests, it missed measured formation enthalpies by 0.07 eV per atom and volumes by 1% on average. Its competing phases and elements may have used any of our builds. Put on one zero, their energies agreed within 0.13 meV per atom in nine of ten, but about one magnetic run in fifty ended in another state."}, "notes": ["A learned potential took the relaxation's first steps, and DFT finished it. No distortion of lower symmetry was looked for, except any that an order of spins or orbitals brings, so the crystal may be unstable against one.", "The values with spin–orbit coupling rest on a further run, with no atom moved. All the others leave it out. In our tests on six compounds, our DFT code and VASP differed by 0.01 eV per atom on average in the coupling's effect on the formation energy.", "The hull is built from a list of measured and predicted phases of these elements, in the same method. Most of those were relaxed by a learned potential and then loosely by DFT, which in a few left the potential's cell as it was.", "Without spin–orbit coupling, which lowers free atoms of Tl, Pb, Bi and Po, the cohesive energy is too high.", "A label such as Tl1 counts that element's sites, in the structure's order.", "The formation energy is relative to hcp Tl, trigonal Se and O₂ molecules.", "The gap in r²SCAN is typically 20 to 30% too narrow, by our tests."], "values": {"formation_energy_eV_per_atom": -0.756, "energy_above_hull_meV_per_atom": 20, "cohesive_energy_eV_per_atom": 3.42, "band_gap_eV": 2.12, "gap_is_direct": false, "least_direct_gap_eV": 2.62, "density_g_per_cm3": 5.93, "volume_Å3_per_atom": 16.2, "magnetic_order": "none", "formation_energy_with_spin_orbit_eV_per_atom": -0.728, "band_gap_with_spin_orbit_eV": 2.13, "least_direct_gap_with_spin_orbit_eV": 2.62, "dimensions_of_bonding": 3, "is_polar": false, "nearest_neighbours_Å": {"Se–O": 1.62, "Tl–O": 2.26}, "neighbours": {"Tl1": "12 O (6 at 3.02 and 6 at 3.44 Å)", "Tl2": "6 O at 2.26 Å [TlO₆ trigonal prism]", "Se": "4 O (1 at 1.62 and 3 at 1.66 Å) [SeO₄ tetrahedron]", "O1": "1 Se at 1.62 Å and 3 Tl at 3.02 Å", "O2": "1 Se at 1.66 Å and 2 Tl at 2.26 and 3.44 Å"}, "shortest_distances_of_other_pairs_Å": {"Tl–Se": 3.54}, "lowest_mixture_of_other_formulas": [{"formula": "Tl2(SeO3)2(SeO4)", "space_group": "P2_1/c", "share_of_atoms": 0.833, "formation_energy_eV_per_atom": -0.768, "structure_is_by_analogy": true}, {"formula": "Tl2O3", "space_group": "Ia-3", "share_of_atoms": 0.139, "formation_energy_eV_per_atom": -0.783, "structure_is_from": "the Materials Project"}, {"formula": "O2", "space_group": "C2/m", "share_of_atoms": 0.028, "formation_energy_eV_per_atom": -0.028, "structure_is_from": "the Materials Project"}], "energy_above_that_mixture_meV_per_atom": -7}, "structure": {"cell": {"a": 5.048, "c": 26.439}, "sites": [["Tl", "3a", 0, 0, 0], ["Tl", "3b", 0, 0, 0.5], ["Se", "6c", 0, 0, 0.2424], ["O", "6c", 0, 0, 0.3037], ["O", "18f", 0.0036, 0.6917, 0.2214]], "relaxed_in": "r²SCAN", "before_relaxation": {"source": "a calculated one, made by putting other elements into a structure from the Materials Project or the Crystallography Open Database and relaxing it with the learned potential PET-OMat", "space_group": "R32", "cell": {"a": 5.174, "c": 27.345}, "sites": [["Tl", "3a", 0, 0, 0], ["Tl", "3b", 0, 0, 0.5], ["Se", "6c", 0, 0, 0.2405], ["O", "6c", 0, 0, 0.301], ["O", "18f", 0.0077, 0.6951, 0.2203]]}}, "notes_on_the_results": {"notes": ["Through its 12 O, Tl1 shares edges with 6 Tl and 6 Se, and corners with 6 Tl. Through its 6 O, Tl2 shares corners with 6 Tl (Tl–O–Tl 135°) and 6 Se. Through its 4 O, Se shares edges with 3 Tl, and corners with 3 Tl.", "The crystal lies 20 meV per atom above another structure of this formula, one built by analogy with a form of KTlSe₂O₈, in space group R-3. That structure has a formation energy of −0.776 eV per atom and 16.0 Å³ per atom, and is listed with 12 atoms in its primitive cell. On its own mesh of k-points, that structure's gap is 2.4 eV in r²SCAN.", "The relaxed crystal is itself among the listed phases, one built by analogy with a form of TlSO₄.", "No moments survive from a start with parallel spins.", "The band gap is indirect, from the zone-boundary point k = (0.5, 0, 0.5) to the zone-boundary point k = (0, 0, 1.5). The least direct gap lies at the zone-boundary point k = (0, 0, 1.5). Here k is in the reciprocal axes of the conventional cell."]}, "run_times": {"relaxation_and_ground_state": ["Our DFT code, r²SCAN single point, 2 runs (12 atoms): 7 s (49 k-points, spin-polarised) and 12 s (32 k-points) on 4 vCPUs.", "Our DFT code, r²SCAN relaxation, 2 runs (12 atoms): 24 s (49 k-points, 7 steps) and 49 s (242 k-points, 2 steps) on 4 vCPUs.", "Our DFT code, r²SCAN single point with band energies, 2 runs (12 atoms, 49 k-points): 14 s (bands at 36 k-points) and 14 s (bands at 8 k-points) on 4 vCPUs (Intel Xeon).", "Our DFT code, r²SCAN+SOC single point with band energies (12 atoms, 32 k-points, bands at 9 k-points): 24 s on 4 vCPUs (Intel Xeon).", "Together these used 9.6 vCPU-minutes."]}}